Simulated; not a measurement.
{"title": "A matched pair for the selective deposition of Ru: Ru(tmm)(CO)₃, with no inhibitor, on Ru(0001) and on H-terminated cristobalite", "precursor": "Ru(tmm)(CO)₃ [tricarbonyl(trimethylenemethane)ruthenium]", "co-reactant": "H₂ [hydrogen]", "series": ["Selective deposition: each precursor, with no inhibitor, on two surfaces. The first is bare Ru(0001), and the second is α-cristobalite SiO₂(101) with 4.9 Si–H per nm²", "Selective deposition: Ru(tmm)(CO)₃ [tricarbonyl(trimethylenemethane)ruthenium], with no inhibitor, on two surfaces. The first is bare Ru(0001), and the second is each member in turn"], "method": "Plane-wave PAW DFT, on periodic slabs. Learned potentials quenched any glass and proposed the poses and paths, and r²SCAN+rVV10 refined the lowest, so it gives the structures, bond lengths and charges. The other functionals' energies are single points on those structures, with hybrids only where the slab has a gap. A lower pose or path may exist, and only a few sorts of first reaction were searched.", "known_errors": "Such calculations failed our test of whether they predict a measured selectivity. A kinetic rule, which we fixed beforehand, turned their energies into a call of growth on one surface, on the other, or with no selectivity. It was right for 22 of 50 published cases (44%), where always saying “no selectivity” is right for 25. Of the 25 selective cases it got 6 and had 3 backwards, and it called 9 of the other 25 selective. Where all the functionals agreed it was right for 19 of 38. On 24 further cases it got 11, as does that same guess. This tests the slabs, the energies and that rule together, and says nothing of any one energy's accuracy. The simpler comparisons of rates that are given here weren't tested themselves, and neither they nor the methods' agreement should be read as a forecast of whether or where a film grows. Each surface is one small, ideal patch, which is taken to stay as it is. A rate is that of the most reactive site that was found, however scarce, so a face with few such sites can seem as reactive as one with many. Steps, grain boundaries, dirt, later reactions, the precursor's decomposition in the gas and the growth of nuclei are left out, so a ratio of first steps' rates isn't a film's selectivity. This method's transition states missed our check against measurements: r²SCAN+rVV10 put 18 of 19, mostly of small molecules on silicon and metals, lower against the gas than experiments do, and was off by 0.38 eV on average (76% of their mean size, or 3.7 decades in a rate at 250 °C), and rev-vdW-DF2 by 0.30 eV (59%). A second check judged r²SCAN+rVV10's mean errors by pass marks that we fixed beforehand. Its measurements are mostly of small molecules, and its desorptions mostly of weakly bound ones, near 200 K. The 55 free-energy barriers to desorption from metals were 22% off, mostly too high, which passes, but is no better than guessing one value for all (rev-vdW-DF2 was 30% off, mostly too low, and misses). Without Au and Ag r²SCAN+rVV10's error is 32%, which would miss. The 31 on bare oxides and graphite were 18% off, which passes (rev-vdW-DF2 was 29% off, and misses). The 20 prefactors of desorption were 1.5 decades off, mostly too high, which only just passes, but is no better than guessing one value for all. The 16 free-energy barriers to a first reaction on metals were 26% off, mostly too low, which misses (rev-vdW-DF2 was 26% off, mostly too low, and misses). The 14 free-energy barriers to a layer's decomposition on metals were 51% off, mostly too high, which misses, and is no better than guessing one value for all (rev-vdW-DF2 was 50% off, and misses). The worst was four times too high, in a perfect layer that left its fragments no free site, and 3 more layers gave no value. The 10 chances that a precursor reacts at a collision were 4.2 decades off, too high in 8, which misses, and is no better than guessing one value for all (rev-vdW-DF2 was 4.0 decades off, too high in 8, and misses). About half of those references are our estimates from the dose that saturates a face, whereas the calculation is for its best site. The 12 chances that H₂ or CH₄ reacts at a collision with a metal were 1.6 decades off, too high in 12, which passes (rev-vdW-DF2 was 1.0 decades off, too high in 10, and passes). The 43 full layers' densities were 27% off, which misses. On metals the outcome was right for 42 of 43 molecules that react on heating, and 18 of 27 that leave whole, which misses. Another 5 of its slowest cases hadn't ended. No rate was checked for a precursor of Mo, Ru or Hf, on a native oxide, or for any precursor on a layer.", "definitions": "Energies are electronic ones, in eV, with no zero-point term. A binding energy, a top and a reaction energy count from the surface and the molecule apart, and are negative where they lie lower. A reaction's top is its highest saddle, or what stands in for one, and its products may lie higher still. Its barrier is that top above the whole molecule's bound state, as it's given. No barrier was searched between that state and the gas or a path's start, so the desorption barrier is taken as the binding's size. A reaction's values are those of the site where its path was followed, and its product may lie lower at another. A table of the fastest reaction's rates takes each method's own fastest at each temperature. A star marks what is bound to the surface, and ·H a molecule or ligand that has taken up a hydrogen.", "rates": {"about": "Rates are by transition-state theory, from each named method's energies on r²SCAN+rVV10's structures, with a value for each temperature. The spread is the range of the methods' logarithms. rev-vdW-DF2 and optB88-vdW are close kin, so their agreement shows little. Gases are ideal, with their translation, rigid rotation, symmetry number and spin. Calculated vibrations are r²SCAN+rVV10's harmonic ones, of the whole molecule and of the surface's light atoms that it engages. A small imaginary one counts as real, and any under 50 cm⁻¹ is raised to that. Estimated vibrations come from a rule of ours, which turns a gas's rigid motions into soft vibrations and is fitted to calculated ones, so their prefactors are only typical ones. On 919 calculated states, most of them outside that fit, it misses the free energy's thermal part by 12% on average (about 13-fold in a rate at 280 °C), and by far more with bulky ligands, so it's shifted to match a like calculated state where there is one. Every site is taken to cover 0.2 nm², to match the calculated one, to ignore its neighbours and to trap each molecule that strikes it while it's empty. Desorption follows from that by detailed balance. “At once” marks a constant over kT/h, about 10¹³ s⁻¹, where this theory fails and no spread is given. A reaction's rate is how fast an unreacted site is converted for good, if that were its only reaction. A product can fall back until its by-product leaves, or until a further step uses it up, which is assumed to take a second. Only the time that a site spends unreacted is counted, so a rate can exceed that step's. An H atom that splits off an arriving molecule on a metal is assumed not to return. The rate includes the wait for a molecule, so it can't exceed the collisions, and methods that all reach that limit may still differ on the barrier. Tunnelling, other conformers and a weakly bound molecule's free gliding are left out, so the spread isn't the whole error. These are single steps on an ideal face, and not rates of growth.", "celsius": [150, 250, 350], "pressures_Pa": {"precursor": 10, "co-reactant": 100}}, "surfaces": {"Ru(0001)": {"is": "bare Ru(0001)", "work_function_eV": {"r²SCAN+rVV10": 5.15}}, "H-terminated cristobalite": {"is": "α-cristobalite SiO₂(101) with 4.9 Si–H per nm²", "slab's_band_edges_from_the_vacuum_eV": {"r²SCAN+rVV10": {"highest_filled": -8.14, "lowest_empty": -0.74}, "HSE06-D3(BJ)": {"highest_filled": -8.93, "lowest_empty": -0.38}}}}, "precursor_on_the_clean_surfaces": {"Ru(0001)": {"cell": "1.01 nm², 64 atoms before the gas, 3×3 k-points and 540 eV", "doubts": ["Some of these results are doubtful; see the notes after them."], "whole_molecule": {"held_by": "10 bonds between its C and the face's Ru, 3 bonds between its Ru and the face's Ru and 1 bond between its O and the face's Ru", "shortest_distances_Å": {"its C to the face's Ru": 2.0, "its Ru to the face's Ru": 2.66, "its O to the face's Ru": 2.19}, "its_most_stretched_bond": "Ru–C, by 61%", "bader_charge_of_the_bound_molecule_e": -1.39, "binding_energy_eV": {"r²SCAN+rVV10": -4.17, "rev-vdW-DF2": -3.54, "optB88-vdW": -3.2, "spread": "0.97 eV (23%)"}, "vibrations": "calculated", "desorption": {"log10_prefactor_per_second_at_250_C": 18.9, "log10_rate_constant_per_second": {"r²SCAN+rVV10": [-32.3, -22.5, -15.8], "rev-vdW-DF2": [-24.7, -16.3, -10.7], "optB88-vdW": [-20.7, -13.1, -8.0], "spread": [11.6, 9.4, 7.8]}}}, "fastest_reaction_by_r²SCAN+rVV10_at_250_C": {"equation": "Ru(tmm)(CO)₃ → C₇H₅O₃Ru* + H*, by C–H scission", "doubts": ["Its top is the highest structure on the lowest way through all that DFT's search calculated, and may be no true saddle.", "Some of these results are doubtful; see the notes after them."], "sort": "scission of one of its C–H bonds", "lengths_at_its_top_Å": {"C–H, parting": 1.57}, "bader_charge_of_the_gas's_atoms_at_its_end_e": -1.74, "barrier_eV": {"r²SCAN+rVV10": 0.26, "rev-vdW-DF2": 0.26, "optB88-vdW": 0.31, "spread": "0.05 eV (19%)"}, "top_eV": {"r²SCAN+rVV10": -3.91, "rev-vdW-DF2": -3.27, "optB88-vdW": -2.89, "spread": "1.02 eV (26%)"}, "reaction_energy_eV": {"r²SCAN+rVV10": -4.55, "rev-vdW-DF2": -3.88, "optB88-vdW": -3.49, "spread": "1.06 eV (23%)"}, "vibrations": "calculated", "log10_prefactor_per_second_at_250_C": 13.1, "notes_on_the_results": {"doubts": ["An approximate top stands in for its transition state, so its rate is rough."]}}, "log10_rate_of_the_fastest_reaction_per_site_per_second": {"r²SCAN+rVV10": [4.2, 4.2, 4.1], "rev-vdW-DF2": [4.2, 4.2, 4.1], "optB88-vdW": [4.2, 4.2, 4.1], "spread": [0.0, 0.0, 0.0]}, "other_reactions": [{"equation": "Ru(tmm)(CO)₃ → Ru(tmm)(CO)₂* + CO*", "doubts": ["Some of these results are doubtful; see the notes after them."], "r²SCAN+rVV10": {"top_eV": -3.94, "reaction_energy_eV": -4.26}, "notes_on_the_results": {"doubts": ["At 250 °C its product mostly falls back.", "Its top has no imaginary vibration among the atoms that were moved, so it's very flat, or needs more of the face to move.", "Its reaction energy is that of a lower form of the product, to which no way was calculated."]}}], "notes_on_the_results": {"doubts": ["The bound molecule has a bond far longer than in the gas (Ru–C, by 61%), so it's only loosely called whole. Its binding, and the barriers that count from it, are those of a molecule that has already opened or partly come apart."]}}, "H-terminated cristobalite": {"cell": "1.63 nm², 104 atoms before the gas, 1×1 k-points and 540 eV", "whole_molecule": {"held_by": "no bond or hydrogen bond, going by distances", "shortest_distances_Å": {"its H to the face's H": 2.33}, "bader_charge_of_the_bound_molecule_e": -0.01, "binding_energy_eV": {"r²SCAN+rVV10": -0.43, "rev-vdW-DF2": -0.35, "optB88-vdW": -0.55, "HSE06-D3(BJ)": -0.5, "ωB97M-V": -0.47, "spread": "0.20 eV (47%)"}, "vibrations": "calculated", "desorption": {"log10_rate_constant_per_second": {"r²SCAN+rVV10": ["at once", "at once", "at once"], "rev-vdW-DF2": ["at once", "at once", "at once"], "optB88-vdW": [11.6, 12.6, "at once"], "HSE06-D3(BJ)": [12.3, "at once", "at once"], "ωB97M-V": [12.6, "at once", "at once"]}}}, "fastest_reaction_by_r²SCAN+rVV10_at_250_C": {"equation": "Ru(tmm)(CO)₃ → Ru(tmm)(CO)₂* + CO", "doubts": ["Some of these results are doubtful; see the notes after them."], "sort": "loss of its CO to the gas", "lengths_at_its_top_Å": {"Ru–C, parting": 3.09, "Ru–O, forming": 3.0}, "barrier_eV": {"r²SCAN+rVV10": 1.89, "rev-vdW-DF2": 1.9, "optB88-vdW": 1.79, "HSE06-D3(BJ)": 1.88, "ωB97M-V": 1.67, "spread": "0.23 eV (12%)"}, "top_eV": {"r²SCAN+rVV10": 1.47, "rev-vdW-DF2": 1.54, "optB88-vdW": 1.24, "HSE06-D3(BJ)": 1.38, "ωB97M-V": 1.2, "spread": "0.34 eV (23%)"}, "reaction_energy_with_the_by_product_in_the_gas_eV": {"r²SCAN+rVV10": 1.31, "rev-vdW-DF2": 1.35, "optB88-vdW": 1.11, "HSE06-D3(BJ)": 1.18, "ωB97M-V": 0.94, "spread": "0.41 eV (31%)"}, "vibrations": "calculated", "log10_prefactor_per_second_at_250_C": 13.8, "notes_on_the_results": {"doubts": ["Its saddle is that of one stage of the reaction, and wasn't joined to the reactants and the product, so a higher one may lie on the way."]}}, "log10_rate_of_the_fastest_reaction_per_site_per_second": {"r²SCAN+rVV10": [-17.4, -14.0, -11.6], "rev-vdW-DF2": [-18.4, -14.7, -12.2], "optB88-vdW": [-14.7, -11.7, -9.7], "HSE06-D3(BJ)": [-16.4, -13.1, -10.9], "ωB97M-V": [-14.3, -11.4, -9.4], "spread": [4.1, 3.3, 2.8]}, "other_reactions": [{"equation": "Si–H* + Ru(tmm)(CO)₃ → Si–Ru(CO)₃(tmm·H)*", "doubts": ["Some of these results are doubtful; see the notes after them."], "r²SCAN+rVV10": {"top_eV": 2.18, "reaction_energy_eV": -0.91}, "notes_on_the_results": {"doubts": ["Its reaction energy is that of a lower form of the product, to which no way was calculated."]}}]}}, "co_reactant_on_the_clean_surface": {"Ru(0001)": {"cell": "1.01 nm², 64 atoms before the gas, 3×3 k-points and 510 eV", "doubts": ["Some of these results are doubtful; see the notes after them."], "whole_molecule": {"held_by": "2 bonds between its H and the face's Ru", "shortest_distances_Å": {"its H to the face's Ru": 1.7}, "its_most_stretched_bond": "H–H, by 28%", "bader_charge_of_the_bound_molecule_e": -0.07, "binding_energy_eV": {"r²SCAN+rVV10": -0.68, "rev-vdW-DF2": -0.51, "optB88-vdW": -0.43, "spread": "0.25 eV (37%)"}, "vibrations": "calculated", "desorption": {"log10_prefactor_per_second_at_250_C": 14.7, "log10_rate_constant_per_second": {"r²SCAN+rVV10": [7.1, 8.5, 9.5], "rev-vdW-DF2": [9.1, 10.2, 10.9], "optB88-vdW": [10.1, 11.0, 11.6], "spread": [3.0, 2.5, 2.1]}}}, "fastest_reaction_by_r²SCAN+rVV10_at_250_C": {"equation": "H₂ → H* + H*", "doubts": ["Some of these results are doubtful; see the notes after them."], "sort": "scission of its H–H bond", "lengths_at_its_top_Å": {"H–H, parting": 1.17}, "bader_charge_of_the_gas's_atoms_at_its_end_e": -0.56, "barrier_eV": {"r²SCAN+rVV10": 0.02, "rev-vdW-DF2": 0.03, "optB88-vdW": 0.04, "spread": "0.02 eV"}, "top_eV": {"r²SCAN+rVV10": -0.66, "rev-vdW-DF2": -0.48, "optB88-vdW": -0.38, "spread": "0.28 eV (42%)"}, "reaction_energy_eV": {"r²SCAN+rVV10": -1.38, "rev-vdW-DF2": -1.17, "optB88-vdW": -1.04, "spread": "0.34 eV (25%)"}, "vibrations": "calculated", "notes_on_the_results": {"doubts": ["By r²SCAN+rVV10 at 250 °C its H could return within a second, so its rate holds only if that H is carried off."]}}, "log10_rate_of_the_fastest_reaction_per_site_per_second": {"r²SCAN+rVV10": [6.3, 6.2, 6.2], "rev-vdW-DF2": [6.3, 6.2, 6.2], "optB88-vdW": [6.3, 6.2, 6.2], "spread": [0.0, 0.0, 0.0]}, "notes_on_the_results": {"doubts": ["The bound molecule has a bond far longer than in the gas (H–H, by 28%), so it's only loosely called whole."]}}}, "comparison": {"about": "These are calculated steps on ideal slabs, and no forecast of whether or where a film grows, even where the methods agree. A rule that we built on such steps called 22 of 50 published cases of selective deposition rightly (44%), where always saying “no selectivity” gets 25. What follows comes from the same states as the rates above. The precursor's uptake is how often an empty site gains it for at least a second. Where the bound molecule stays that long, every collision is assumed to count, less any that a calculated saddle before that state turns back. Otherwise it's the collisions times the chance of its likeliest reaction that leaves its central atom there. It has a range where a product can fall back or carry that atom off, or where the whole molecule, if it ignored its neighbours, would fill most sites but leaves within a second, as the further step that uses that state up takes a second or no time. Where r²SCAN+rVV10 has a by-product leave within that second, its calculated exit is the further step, and gives no range.", "log10_of_the_precursor's_uptake_on_Ru(0001)_over_that_on_H-terminated cristobalite": {"r²SCAN+rVV10": [21.7, 18.1, 15.7], "rev-vdW-DF2": [22.6, 18.9, 16.3], "optB88-vdW": [18.9, 15.9, 13.8], "spread": [3.7, 3.0, 2.5]}, "at_250_C": "By r²SCAN+rVV10, on Ru(0001) the precursor binds by 4.2 eV and stays, and is assumed to be taken up at every collision, which is an upper limit, as any barrier on its way in is left out. On Ru(0001) its bound state already has a bond far longer than in the gas, and so is partly reacted. On H-terminated cristobalite the precursor is taken up by reacting (Ru(tmm)(CO)₃ → Ru(tmm)(CO)₂* + CO), at under 10^-10 s⁻¹. On H-terminated cristobalite part of that reaction's way has no calculated top, so the rate may be too high. Its calculated uptake is at least tenfold faster on Ru(0001) by all 3 methods."}}